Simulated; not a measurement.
{"formula": "GaAl2As3", "space_group": "Cc", "property": "point defect", "of": {"defect": "As on Ga's site"}, "method": {"name": "HSE06 supercell at one k-point, with the atoms held where r²SCAN left them after a search in PBEsol, and corrected for its size", "program": "VASP 6.6.1, with our DFT code for the band gap and the permittivities, and pydefect 0.10.1 for the correction", "known_error": "This sort of defect wasn't checked systematically, but donors' levels deeper than 0.1 eV were 0.3 eV from measured ones on average, and anion vacancies' 0.5 eV."}, "notes": ["Only the nearest neighbours are listed, so longer bonds may be left out.", "The remaining notes are on the crystal's structure and ground state.", "The gap in r²SCAN is typically 20 to 30% too narrow, by our tests."], "caution": "Some of these results are doubtful; see the notes after them.", "structure": {"cell": {"a": 6.948, "b": 12.043, "c": 6.948, "beta": 109.41}, "sites": [["Ga", "4a", 0, 0.0831, 0], ["Al", "4a", 0.0001, 0.2499, 0.4999], ["Al", "4a", 0.4993, 0.0834, 0.4999], ["As", "4a", 0.3745, 0.4166, 0.1248], ["As", "4a", 0.3749, 0.2501, 0.6251], ["As", "4a", 0.3752, 0.0834, 0.125]], "relaxed_in": "r²SCAN", "starting_structure": "a calculated one from the Alexandria database"}, "values": {"host_band_gap_eV": 2.08, "stable_charges": [2, 1, 0, -1], "transition_levels": [{"charges": "+2/+1", "above_valence_band_eV": 0.65, "below_conduction_band_eV": 1.43}, {"charges": "+1/0", "above_valence_band_eV": 1.05, "below_conduction_band_eV": 1.02}, {"charges": "0/-1", "above_valence_band_eV": 2.02, "below_conduction_band_eV": 0.06}]}, "ground_state": {"method": "r²SCAN", "program": "our DFT code", "energy_above_hull_meV_per_atom": 3, "magnetic_order": "none"}, "notes_on_the_results": {"notes": ["Charges from +2 to −4 were calculated, in a supercell of 48 atoms whose images lie 10.6 Å apart. There, at one mean-value k-point, away from Γ, VASP relaxed 27 defect structures with PBEsol, and then, with r²SCAN, the best at each charge that the defect held. A relaxation stops, often at its first step in the second functional, once it is predicted to gain under 4 meV more in the first or 8 meV in the second, and that gain is counted. One that runs out of steps may have up to 50 meV left. The size correction (after Kumagai and Oba) uses a static permittivity of 11.2.", "VASP then ran HSE06 on five of the defect's structures and on the perfect cell, with the atoms held. Those are the states that were stable in r²SCAN or might become so, and the hybrid hasn't tested any other charge. The valence-band top is the perfect cell's highest level, moved by r²SCAN's step from its k-point to the true top, and the gap of 2.1 eV is HSE06's by our DFT code.", "As the Fermi level rises through the gap, the defect's charge goes from +2 to +1, then 0, then −1. (+2/+1) lies 0.65 eV above the valence-band top and 1.43 eV below the conduction-band bottom. (+1/0) lies 1.05 eV above the valence-band top and 1.02 eV below the conduction-band bottom. (0/−1) lies 2.02 eV above the valence-band top and 0.06 eV below the conduction-band bottom.", "Counting from the valence-band top, the study from r²SCAN's energies, in the same gap, has (+2/+1) at 0.54 eV; (+1/0) at 0.99 eV; (0/−1) at 2.00 eV.", "At a charge of +2, it has 4 As at 2.48 Å, where Ga had 4 As at 2.46 Å. At a charge of +1, with one unpaired electron and 82% of the atoms' spin on five As, it has 4 As at 2.54 to 2.56 Å, where Ga had 4 As at 2.46 Å. At a charge of 0, it has 4 As at 2.58 to 2.67 Å, where Ga had 4 As at 2.46 Å. At a charge of −1, with one unpaired electron and 44% of the atoms' spin on one As, it has 3 As at 2.54 Å, where Ga had 4 As at 2.46 Å (of which 1 As is now 3.26 Å away), and lies 1.0 Å off the site.", "The level (0/−1) lies so near the conduction-band bottom that the charge −1 may not be stable."]}, "run_times": {"this_property": ["Our DFT code, r²SCAN single point (12 atoms, 36 k-points): 12 s on 4 vCPUs (AMD EPYC).", "Our DFT code, HSE06 single point with band energies (12 atoms, 36 k-points, bands at 1 k-point): 69 s on 16 vCPUs (AMD EPYC).", "Our DFT code, r²SCAN single point with band energies (12 atoms, 80 k-points, bands at 4 k-points): 15 s on 4 vCPUs (AMD EPYC).", "Our DFT code, r²SCAN DFPT Γ-point phonons, permittivity and Born charges with their ground state (12 atoms, 4×4×4 k-mesh, 6×6×6 k-mesh for the density and further k-points of its own for the field's response): 83 s on 16 vCPUs (AMD EPYC).", "pydefect, finite-size charge corrections, 32 runs: 2 to 3 s each on 4 vCPUs, summing to 66 s.", "Its runs, timed or not, include those on the perfect crystal, and the semilocal search for the defect's structures."]}}